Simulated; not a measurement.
{"series": "Responses to fields and strains: AlN with 6 X on cation sites and 6 Hf on cation sites, in a cell of 48 formula units, stress-free", "what_changes": "the element X", "about": "These values are gathered from the members' own records, and the series may have further members that aren't given here. A pair of members is compared in the methods that have both. The methods disagree on it if two put it in opposite orders, each by more than any stated margin, and it's otherwise too close to tell if one is within that margin. Signs are counted likewise. A percentage is null where the mean size is within the margin. Agreement between methods doesn't show that they're right.", "quantities": [{"quantity": "the wurtzite phase's static permittivity along c", "methods_and_checks": ["DFT, for one domain at 0 K, from structures that the learned potential PET-MAD proposed. Each functional has its own relaxations. Against measurements, the static permittivity of stress-free cells in r²SCAN+rVV10 had errors of −35 to +15% (9 values) in AlN and its alloys."], "members": [{"member": "Mg", "r²SCAN+rVV10": 11.97, "r²SCAN": 11.93, "PBEsol": 12.88, "LDA": 12.7, "HSE06": 12.1}, {"member": "Ca", "r²SCAN+rVV10": 11.6, "r²SCAN": 11.62, "PBEsol": 12.44, "LDA": 12.23, "HSE06": 11.6}, {"member": "Zn", "r²SCAN+rVV10": 12.98, "r²SCAN": 13.07, "PBEsol": 14.05, "LDA": 13.71, "HSE06": 13.09}, {"member": "Be", "note": "Its own record lists a doubt. The wurtzite phase's ions don't respond linearly to fields of ±1 MV/cm in r²SCAN+rVV10, so its linear values may hold only for much smaller ones.", "r²SCAN+rVV10": 15.38, "r²SCAN": 15.82, "PBEsol": 14.77, "LDA": 14.29, "HSE06": 17.44}, {"member": "Sr", "r²SCAN+rVV10": 11.63, "r²SCAN": 11.7, "PBEsol": 12.39, "LDA": 12.13, "HSE06": 11.64}], "agreement": {"margin": 0.05, "all methods": {"on_each_member's_sign": {"agree": 5, "disagree": 0}, "on_each_pair's_order": {"agree": 9, "disagree": 1}}, "r²SCAN against r²SCAN+rVV10": {"on_each_member's_sign": {"agree": 5, "disagree": 0}, "on_each_pair's_order": {"agree": 9, "disagree": 0, "too_close_to_tell": 1}, "mean_difference": 0.116, "mean_absolute_difference_as_percent_of_the_mean_size": 1.0, "mean_absolute_difference_in_changes_between_members_as_percent_of_their_mean_size": 11.6}, "PBEsol against r²SCAN+rVV10": {"on_each_member's_sign": {"agree": 5, "disagree": 0}, "on_each_pair's_order": {"agree": 9, "disagree": 0, "too_close_to_tell": 1}, "mean_difference": 0.594, "mean_absolute_difference_as_percent_of_the_mean_size": 6.6, "mean_absolute_difference_in_changes_between_members_as_percent_of_their_mean_size": 39.4}, "LDA against r²SCAN+rVV10": {"on_each_member's_sign": {"agree": 5, "disagree": 0}, "on_each_pair's_order": {"agree": 9, "disagree": 0, "too_close_to_tell": 1}, "mean_difference": 0.3, "mean_absolute_difference_as_percent_of_the_mean_size": 5.8, "mean_absolute_difference_in_changes_between_members_as_percent_of_their_mean_size": 43.4}, "HSE06 against r²SCAN+rVV10": {"on_each_member's_sign": {"agree": 5, "disagree": 0}, "on_each_pair's_order": {"agree": 9, "disagree": 0, "too_close_to_tell": 1}, "mean_difference": 0.462, "mean_absolute_difference_as_percent_of_the_mean_size": 3.6, "mean_absolute_difference_in_changes_between_members_as_percent_of_their_mean_size": 47.6}}}, {"quantity": "the wurtzite phase's e33, in C/m²", "methods_and_checks": ["DFT, for one domain at 0 K, from structures that the learned potential PET-MAD proposed. Each functional has its own relaxations. Against measurements, the constants e of stress-free cells in r²SCAN+rVV10 had errors of −13 to +24% (14 values) in AlN and its alloys."], "members": [{"member": "Mg", "r²SCAN+rVV10": 2.43, "r²SCAN": 2.34, "PBEsol": 2.54, "LDA": 2.67, "HSE06": 2.46}, {"member": "Ca", "r²SCAN+rVV10": 1.94, "r²SCAN": 1.86, "PBEsol": 2.04, "LDA": 2.17, "HSE06": 1.94}, {"member": "Zn", "r²SCAN+rVV10": 2.2, "r²SCAN": 2.1, "PBEsol": 2.31, "LDA": 2.44, "HSE06": 2.17}, {"member": "Be", "note": "Its own record lists a doubt. The wurtzite phase's ions don't respond linearly to fields of ±1 MV/cm in r²SCAN+rVV10, so its linear values may hold only for much smaller ones.", "r²SCAN+rVV10": 2.31, "r²SCAN": 2.24, "PBEsol": 2.55, "LDA": 2.63, "HSE06": 2.15}, {"member": "Sr", "r²SCAN+rVV10": 1.35, "r²SCAN": 1.27, "PBEsol": 1.45, "LDA": 1.53, "HSE06": 1.34}], "agreement": {"margin": 0.015, "all methods": {"on_each_member's_sign": {"agree": 5, "disagree": 0}, "on_each_pair's_order": {"agree": 8, "disagree": 1, "too_close_to_tell": 1}}, "r²SCAN against r²SCAN+rVV10": {"on_each_member's_sign": {"agree": 5, "disagree": 0}, "on_each_pair's_order": {"agree": 10, "disagree": 0}, "mean_difference": -0.084, "mean_absolute_difference_as_percent_of_the_mean_size": 4.1, "mean_absolute_difference_in_changes_between_members_as_percent_of_their_mean_size": 2.8}, "PBEsol against r²SCAN+rVV10": {"on_each_member's_sign": {"agree": 5, "disagree": 0}, "on_each_pair's_order": {"agree": 9, "disagree": 0, "too_close_to_tell": 1}, "mean_difference": 0.132, "mean_absolute_difference_as_percent_of_the_mean_size": 6.5, "mean_absolute_difference_in_changes_between_members_as_percent_of_their_mean_size": 11.5}, "LDA against r²SCAN+rVV10": {"on_each_member's_sign": {"agree": 5, "disagree": 0}, "on_each_pair's_order": {"agree": 10, "disagree": 0}, "mean_difference": 0.242, "mean_absolute_difference_as_percent_of_the_mean_size": 11.8, "mean_absolute_difference_in_changes_between_members_as_percent_of_their_mean_size": 11.5}, "HSE06 against r²SCAN+rVV10": {"on_each_member's_sign": {"agree": 5, "disagree": 0}, "on_each_pair's_order": {"agree": 9, "disagree": 1}, "mean_difference": -0.034, "mean_absolute_difference_as_percent_of_the_mean_size": 2.2, "mean_absolute_difference_in_changes_between_members_as_percent_of_their_mean_size": 16.2}}}, {"quantity": "the wurtzite phase's d33 with its plane clamped, in pm/V", "methods_and_checks": ["DFT, for one domain at 0 K, from structures that the learned potential PET-MAD proposed. Each functional has its own relaxations. Against measurements, the constants d of stress-free cells in r²SCAN+rVV10 had errors of −22 to +28% (9 values) in AlN and its alloys."], "members": [{"member": "Mg", "r²SCAN+rVV10": 9.89, "r²SCAN": 9.45, "PBEsol": 11.42, "LDA": 11.61, "HSE06": 10.2}, {"member": "Ca", "r²SCAN+rVV10": 7.99, "r²SCAN": 7.6, "PBEsol": 9.2, "LDA": 9.48, "HSE06": 8.1}, {"member": "Zn", "r²SCAN+rVV10": 8.03, "r²SCAN": 7.66, "PBEsol": 9.25, "LDA": 9.33, "HSE06": 8.1}, {"member": "Be", "note": "Its own record lists a doubt. The wurtzite phase's ions don't respond linearly to fields of ±1 MV/cm in r²SCAN+rVV10, so its linear values may hold only for much smaller ones.", "r²SCAN+rVV10": 8.13, "r²SCAN": 7.93, "PBEsol": 9.79, "LDA": 9.6, "HSE06": 7.68}, {"member": "Sr", "r²SCAN+rVV10": 5.14, "r²SCAN": 4.88, "PBEsol": 5.98, "LDA": 6.02, "HSE06": 5.19}], "agreement": {"margin": 0.05, "all methods": {"on_each_member's_sign": {"agree": 5, "disagree": 0}, "on_each_pair's_order": {"agree": 7, "disagree": 3}}, "r²SCAN against r²SCAN+rVV10": {"on_each_member's_sign": {"agree": 5, "disagree": 0}, "on_each_pair's_order": {"agree": 9, "disagree": 0, "too_close_to_tell": 1}, "mean_difference": -0.332, "mean_absolute_difference_as_percent_of_the_mean_size": 4.2, "mean_absolute_difference_in_changes_between_members_as_percent_of_their_mean_size": 6.3}, "PBEsol against r²SCAN+rVV10": {"on_each_member's_sign": {"agree": 5, "disagree": 0}, "on_each_pair's_order": {"agree": 9, "disagree": 0, "too_close_to_tell": 1}, "mean_difference": 1.29, "mean_absolute_difference_as_percent_of_the_mean_size": 16.5, "mean_absolute_difference_in_changes_between_members_as_percent_of_their_mean_size": 20.3}, "LDA against r²SCAN+rVV10": {"on_each_member's_sign": {"agree": 5, "disagree": 0}, "on_each_pair's_order": {"agree": 9, "disagree": 0, "too_close_to_tell": 1}, "mean_difference": 1.37, "mean_absolute_difference_as_percent_of_the_mean_size": 17.5, "mean_absolute_difference_in_changes_between_members_as_percent_of_their_mean_size": 19.4}, "HSE06 against r²SCAN+rVV10": {"on_each_member's_sign": {"agree": 5, "disagree": 0}, "on_each_pair's_order": {"agree": 7, "disagree": 2, "too_close_to_tell": 1}, "mean_difference": 0.018, "mean_absolute_difference_as_percent_of_the_mean_size": 2.5, "mean_absolute_difference_in_changes_between_members_as_percent_of_their_mean_size": 16.4}}}, {"quantity": "the wurtzite phase's thickness coupling kt², in %", "methods_and_checks": ["DFT, for one domain at 0 K, from structures that the learned potential PET-MAD proposed. Each functional has its own relaxations. Against measurements, the coupling of stress-free cells in r²SCAN+rVV10 had errors of −4 to +94% (7 values) in AlN and its alloys."], "members": [{"member": "Mg", "r²SCAN+rVV10": 18.5, "r²SCAN": 17.3, "PBEsol": 20.2, "LDA": 21.6, "HSE06": 19.0}, {"member": "Ca", "r²SCAN+rVV10": 13.1, "r²SCAN": 12.1, "PBEsol": 14.5, "LDA": 15.9, "HSE06": 13.3}, {"member": "Zn", "r²SCAN+rVV10": 13.3, "r²SCAN": 12.2, "PBEsol": 14.7, "LDA": 15.8, "HSE06": 13.2}, {"member": "Be", "note": "Its own record lists a doubt. The wurtzite phase's ions don't respond linearly to fields of ±1 MV/cm in r²SCAN+rVV10, so its linear values may hold only for much smaller ones.", "r²SCAN+rVV10": 12.1, "r²SCAN": 11.3, "PBEsol": 16.0, "LDA": 16.6, "HSE06": 9.7}, {"member": "Sr", "r²SCAN+rVV10": 6.3, "r²SCAN": 5.7, "PBEsol": 7.3, "LDA": 7.9, "HSE06": 6.3}], "agreement": {"margin": 0.15, "all methods": {"on_each_member's_sign": {"agree": 5, "disagree": 0}, "on_each_pair's_order": {"agree": 7, "disagree": 2, "too_close_to_tell": 1}}, "r²SCAN against r²SCAN+rVV10": {"on_each_member's_sign": {"agree": 5, "disagree": 0}, "on_each_pair's_order": {"agree": 9, "disagree": 0, "too_close_to_tell": 1}, "mean_difference": -0.94, "mean_absolute_difference_as_percent_of_the_mean_size": 7.4, "mean_absolute_difference_in_changes_between_members_as_percent_of_their_mean_size": 5.9}, "PBEsol against r²SCAN+rVV10": {"on_each_member's_sign": {"agree": 5, "disagree": 0}, "on_each_pair's_order": {"agree": 8, "disagree": 2}, "mean_difference": 1.88, "mean_absolute_difference_as_percent_of_the_mean_size": 14.8, "mean_absolute_difference_in_changes_between_members_as_percent_of_their_mean_size": 23.8}, "LDA against r²SCAN+rVV10": {"on_each_member's_sign": {"agree": 5, "disagree": 0}, "on_each_pair's_order": {"agree": 7, "disagree": 2, "too_close_to_tell": 1}, "mean_difference": 2.9, "mean_absolute_difference_as_percent_of_the_mean_size": 22.9, "mean_absolute_difference_in_changes_between_members_as_percent_of_their_mean_size": 25.0}, "HSE06 against r²SCAN+rVV10": {"on_each_member's_sign": {"agree": 5, "disagree": 0}, "on_each_pair's_order": {"agree": 9, "disagree": 0, "too_close_to_tell": 1}, "mean_difference": -0.36, "mean_absolute_difference_as_percent_of_the_mean_size": 5.1, "mean_absolute_difference_in_changes_between_members_as_percent_of_their_mean_size": 23.8}}}, {"quantity": "the wurtzite phase's C33, in GPa", "methods_and_checks": ["DFT, for one domain at 0 K, from structures that the learned potential PET-MAD proposed. Each functional has its own relaxations. Against measurements, the stiffness of stress-free cells in r²SCAN+rVV10 had errors of −16 to +14% (19 values) in AlN and its alloys."], "members": [{"member": "Mg", "r²SCAN+rVV10": 246.0, "r²SCAN": 248.0, "PBEsol": 222.0, "LDA": 230.0, "HSE06": 242.0}, {"member": "Ca", "r²SCAN+rVV10": 243.0, "r²SCAN": 244.0, "PBEsol": 222.0, "LDA": 229.0, "HSE06": 239.0}, {"member": "Zn", "r²SCAN+rVV10": 274.0, "r²SCAN": 274.0, "PBEsol": 250.0, "LDA": 261.0, "HSE06": 268.0}, {"member": "Be", "note": "Its own record lists a doubt. The wurtzite phase's ions don't respond linearly to fields of ±1 MV/cm in r²SCAN+rVV10, so its linear values may hold only for much smaller ones.", "r²SCAN+rVV10": 284.0, "r²SCAN": 283.0, "PBEsol": 261.0, "LDA": 274.0, "HSE06": 280.0}, {"member": "Sr", "r²SCAN+rVV10": 262.0, "r²SCAN": 261.0, "PBEsol": 242.0, "LDA": 253.0, "HSE06": 258.0}], "agreement": {"margin": 1.5, "all methods": {"on_each_member's_sign": {"agree": 5, "disagree": 0}, "on_each_pair's_order": {"agree": 9, "disagree": 0, "too_close_to_tell": 1}}, "r²SCAN against r²SCAN+rVV10": {"on_each_member's_sign": {"agree": 5, "disagree": 0}, "on_each_pair's_order": {"agree": 10, "disagree": 0}, "mean_difference": 0.2, "mean_absolute_difference_as_percent_of_the_mean_size": 0.4, "mean_absolute_difference_in_changes_between_members_as_percent_of_their_mean_size": 7.3}, "PBEsol against r²SCAN+rVV10": {"on_each_member's_sign": {"agree": 5, "disagree": 0}, "on_each_pair's_order": {"agree": 9, "disagree": 0, "too_close_to_tell": 1}, "mean_difference": -22.4, "mean_absolute_difference_as_percent_of_the_mean_size": 8.6, "mean_absolute_difference_in_changes_between_members_as_percent_of_their_mean_size": 10.0}, "LDA against r²SCAN+rVV10": {"on_each_member's_sign": {"agree": 5, "disagree": 0}, "on_each_pair's_order": {"agree": 9, "disagree": 0, "too_close_to_tell": 1}, "mean_difference": -12.4, "mean_absolute_difference_as_percent_of_the_mean_size": 4.7, "mean_absolute_difference_in_changes_between_members_as_percent_of_their_mean_size": 16.4}, "HSE06 against r²SCAN+rVV10": {"on_each_member's_sign": {"agree": 5, "disagree": 0}, "on_each_pair's_order": {"agree": 10, "disagree": 0}, "mean_difference": -4.4, "mean_absolute_difference_as_percent_of_the_mean_size": 1.7, "mean_absolute_difference_in_changes_between_members_as_percent_of_their_mean_size": 3.6}}}]}